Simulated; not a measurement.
{"series": "Responses to fields and strains: GaN with 8 X on cation sites and 4 Ta on cation sites, in a cell of 48 formula units, stress-free", "what_changes": "the element X", "about": "These values are gathered from the members' own records, and the series may have further members that aren't given here. A pair of members is compared in the methods that have both. The methods disagree on it if two put it in opposite orders, each by more than any stated margin, and it's otherwise too close to tell if one is within that margin. Signs are counted likewise. A percentage is null where the mean size is within the margin. Agreement between methods doesn't show that they're right.", "quantities": [{"quantity": "the wurtzite phase's static permittivity along c", "methods_and_checks": ["DFT, for one domain at 0 K, from structures that the learned potential PET-MAD proposed. Each functional has its own relaxations. Against measurements, the static permittivity of stress-free cells in r²SCAN+rVV10 had errors of +0 to +1% (2 values) in GaN."], "members": [{"member": "Mg", "r²SCAN+rVV10": 11.29, "r²SCAN": 11.39, "PBEsol": 12.08, "LDA": 11.64, "HSE06": 11.1}, {"member": "Ca", "r²SCAN+rVV10": 12.41, "r²SCAN": 12.61, "PBEsol": 13.25, "LDA": 12.74, "HSE06": 12.3}, {"member": "Zn", "r²SCAN+rVV10": 11.79, "r²SCAN": 11.91, "PBEsol": 12.62, "LDA": 12.12, "HSE06": 11.55}], "agreement": {"margin": 0.05, "all methods": {"on_each_member's_sign": {"agree": 3, "disagree": 0}, "on_each_pair's_order": {"agree": 3, "disagree": 0}}, "r²SCAN against r²SCAN+rVV10": {"on_each_member's_sign": {"agree": 3, "disagree": 0}, "on_each_pair's_order": {"agree": 3, "disagree": 0}, "mean_difference": 0.14, "mean_absolute_difference_as_percent_of_the_mean_size": 1.2, "mean_absolute_difference_in_changes_between_members_as_percent_of_their_mean_size": 8.9}, "PBEsol against r²SCAN+rVV10": {"on_each_member's_sign": {"agree": 3, "disagree": 0}, "on_each_pair's_order": {"agree": 3, "disagree": 0}, "mean_difference": 0.82, "mean_absolute_difference_as_percent_of_the_mean_size": 6.9, "mean_absolute_difference_in_changes_between_members_as_percent_of_their_mean_size": 4.5}, "LDA against r²SCAN+rVV10": {"on_each_member's_sign": {"agree": 3, "disagree": 0}, "on_each_pair's_order": {"agree": 3, "disagree": 0}, "mean_difference": 0.337, "mean_absolute_difference_as_percent_of_the_mean_size": 2.8, "mean_absolute_difference_in_changes_between_members_as_percent_of_their_mean_size": 1.8}, "HSE06 against r²SCAN+rVV10": {"on_each_member's_sign": {"agree": 3, "disagree": 0}, "on_each_pair's_order": {"agree": 3, "disagree": 0}, "mean_difference": -0.18, "mean_absolute_difference_as_percent_of_the_mean_size": 1.5, "mean_absolute_difference_in_changes_between_members_as_percent_of_their_mean_size": 11.6}}}, {"quantity": "the wurtzite phase's e33, in C/m²", "methods_and_checks": ["DFT, for one domain at 0 K, from structures that the learned potential PET-MAD proposed. Each functional has its own relaxations. This quantity wasn't checked against measurements in GaN."], "members": [{"member": "Mg", "r²SCAN+rVV10": 1.06, "r²SCAN": 0.99, "PBEsol": 1.04, "LDA": 1.12, "HSE06": 1.01}, {"member": "Ca", "r²SCAN+rVV10": 1.05, "r²SCAN": 0.95, "PBEsol": 1.04, "LDA": 1.16, "HSE06": 0.94}, {"member": "Zn", "r²SCAN+rVV10": 0.9, "r²SCAN": 0.82, "PBEsol": 0.87, "LDA": 0.95, "HSE06": 0.85}], "agreement": {"margin": 0.015, "all methods": {"on_each_member's_sign": {"agree": 3, "disagree": 0}, "on_each_pair's_order": {"agree": 2, "disagree": 1}}, "r²SCAN against r²SCAN+rVV10": {"on_each_member's_sign": {"agree": 3, "disagree": 0}, "on_each_pair's_order": {"agree": 2, "disagree": 0, "too_close_to_tell": 1}, "mean_difference": -0.0833, "mean_absolute_difference_as_percent_of_the_mean_size": 8.3, "mean_absolute_difference_in_changes_between_members_as_percent_of_their_mean_size": 18.8}, "PBEsol against r²SCAN+rVV10": {"on_each_member's_sign": {"agree": 3, "disagree": 0}, "on_each_pair's_order": {"agree": 2, "disagree": 0, "too_close_to_tell": 1}, "mean_difference": -0.02, "mean_absolute_difference_as_percent_of_the_mean_size": 2.0, "mean_absolute_difference_in_changes_between_members_as_percent_of_their_mean_size": 12.5}, "LDA against r²SCAN+rVV10": {"on_each_member's_sign": {"agree": 3, "disagree": 0}, "on_each_pair's_order": {"agree": 2, "disagree": 0, "too_close_to_tell": 1}, "mean_difference": 0.0733, "mean_absolute_difference_as_percent_of_the_mean_size": 7.3, "mean_absolute_difference_in_changes_between_members_as_percent_of_their_mean_size": 37.5}, "HSE06 against r²SCAN+rVV10": {"on_each_member's_sign": {"agree": 3, "disagree": 0}, "on_each_pair's_order": {"agree": 2, "disagree": 0, "too_close_to_tell": 1}, "mean_difference": -0.07, "mean_absolute_difference_as_percent_of_the_mean_size": 7.0, "mean_absolute_difference_in_changes_between_members_as_percent_of_their_mean_size": 37.5}}}, {"quantity": "the wurtzite phase's d33 with its plane clamped, in pm/V", "methods_and_checks": ["DFT, for one domain at 0 K, from structures that the learned potential PET-MAD proposed. Each functional has its own relaxations. This quantity wasn't checked against measurements in GaN."], "members": [{"member": "Mg", "r²SCAN+rVV10": 3.41, "r²SCAN": 3.19, "PBEsol": 3.55, "LDA": 3.6, "HSE06": 3.26}, {"member": "Ca", "r²SCAN+rVV10": 4.19, "r²SCAN": 3.81, "PBEsol": 4.4, "LDA": 4.6, "HSE06": 3.72}, {"member": "Zn", "r²SCAN+rVV10": 2.64, "r²SCAN": 2.44, "PBEsol": 2.69, "LDA": 2.74, "HSE06": 2.51}], "agreement": {"margin": 0.05, "all methods": {"on_each_member's_sign": {"agree": 3, "disagree": 0}, "on_each_pair's_order": {"agree": 3, "disagree": 0}}, "r²SCAN against r²SCAN+rVV10": {"on_each_member's_sign": {"agree": 3, "disagree": 0}, "on_each_pair's_order": {"agree": 3, "disagree": 0}, "mean_difference": -0.267, "mean_absolute_difference_as_percent_of_the_mean_size": 7.8, "mean_absolute_difference_in_changes_between_members_as_percent_of_their_mean_size": 11.6}, "PBEsol against r²SCAN+rVV10": {"on_each_member's_sign": {"agree": 3, "disagree": 0}, "on_each_pair's_order": {"agree": 3, "disagree": 0}, "mean_difference": 0.133, "mean_absolute_difference_as_percent_of_the_mean_size": 3.9, "mean_absolute_difference_in_changes_between_members_as_percent_of_their_mean_size": 10.3}, "LDA against r²SCAN+rVV10": {"on_each_member's_sign": {"agree": 3, "disagree": 0}, "on_each_pair's_order": {"agree": 3, "disagree": 0}, "mean_difference": 0.233, "mean_absolute_difference_as_percent_of_the_mean_size": 6.8, "mean_absolute_difference_in_changes_between_members_as_percent_of_their_mean_size": 20.0}, "HSE06 against r²SCAN+rVV10": {"on_each_member's_sign": {"agree": 3, "disagree": 0}, "on_each_pair's_order": {"agree": 3, "disagree": 0}, "mean_difference": -0.25, "mean_absolute_difference_as_percent_of_the_mean_size": 7.3, "mean_absolute_difference_in_changes_between_members_as_percent_of_their_mean_size": 21.9}}}, {"quantity": "the wurtzite phase's thickness coupling kt², in %", "methods_and_checks": ["DFT, for one domain at 0 K, from structures that the learned potential PET-MAD proposed. Each functional has its own relaxations. This quantity wasn't checked against measurements in GaN."], "members": [{"member": "Mg", "r²SCAN+rVV10": 3.5, "r²SCAN": 3.0, "PBEsol": 3.3, "LDA": 3.8, "HSE06": 3.3}, {"member": "Ca", "r²SCAN+rVV10": 3.9, "r²SCAN": 3.1, "PBEsol": 3.8, "LDA": 4.5, "HSE06": 3.1}, {"member": "Zn", "r²SCAN+rVV10": 2.2, "r²SCAN": 1.9, "PBEsol": 2.1, "LDA": 2.4, "HSE06": 2.0}], "agreement": {"margin": 0.15, "all methods": {"on_each_member's_sign": {"agree": 3, "disagree": 0}, "on_each_pair's_order": {"agree": 2, "disagree": 1}}, "r²SCAN against r²SCAN+rVV10": {"on_each_member's_sign": {"agree": 3, "disagree": 0}, "on_each_pair's_order": {"agree": 2, "disagree": 0, "too_close_to_tell": 1}, "mean_difference": -0.533, "mean_absolute_difference_as_percent_of_the_mean_size": 16.7, "mean_absolute_difference_in_changes_between_members_as_percent_of_their_mean_size": 29.4}, "PBEsol against r²SCAN+rVV10": {"on_each_member's_sign": {"agree": 3, "disagree": 0}, "on_each_pair's_order": {"agree": 3, "disagree": 0}, "mean_difference": -0.133, "mean_absolute_difference_as_percent_of_the_mean_size": 4.2, "mean_absolute_difference_in_changes_between_members_as_percent_of_their_mean_size": 5.9}, "LDA against r²SCAN+rVV10": {"on_each_member's_sign": {"agree": 3, "disagree": 0}, "on_each_pair's_order": {"agree": 3, "disagree": 0}, "mean_difference": 0.367, "mean_absolute_difference_as_percent_of_the_mean_size": 11.5, "mean_absolute_difference_in_changes_between_members_as_percent_of_their_mean_size": 23.5}, "HSE06 against r²SCAN+rVV10": {"on_each_member's_sign": {"agree": 3, "disagree": 0}, "on_each_pair's_order": {"agree": 2, "disagree": 1}, "mean_difference": -0.4, "mean_absolute_difference_as_percent_of_the_mean_size": 12.5, "mean_absolute_difference_in_changes_between_members_as_percent_of_their_mean_size": 35.3}}}, {"quantity": "the wurtzite phase's C33, in GPa", "methods_and_checks": ["DFT, for one domain at 0 K, from structures that the learned potential PET-MAD proposed. Each functional has its own relaxations. Against measurements, the stiffness of stress-free cells in r²SCAN+rVV10 had errors of −2 to +5% (5 values) in GaN."], "members": [{"member": "Mg", "r²SCAN+rVV10": 312.0, "r²SCAN": 309.0, "PBEsol": 293.0, "LDA": 312.0, "HSE06": 310.0}, {"member": "Ca", "r²SCAN+rVV10": 252.0, "r²SCAN": 250.0, "PBEsol": 237.0, "LDA": 252.0, "HSE06": 253.0}, {"member": "Zn", "r²SCAN+rVV10": 342.0, "r²SCAN": 338.0, "PBEsol": 324.0, "LDA": 347.0, "HSE06": 337.0}], "agreement": {"margin": 1.5, "all methods": {"on_each_member's_sign": {"agree": 3, "disagree": 0}, "on_each_pair's_order": {"agree": 3, "disagree": 0}}, "r²SCAN against r²SCAN+rVV10": {"on_each_member's_sign": {"agree": 3, "disagree": 0}, "on_each_pair's_order": {"agree": 3, "disagree": 0}, "mean_difference": -3.0, "mean_absolute_difference_as_percent_of_the_mean_size": 1.0, "mean_absolute_difference_in_changes_between_members_as_percent_of_their_mean_size": 2.2}, "PBEsol against r²SCAN+rVV10": {"on_each_member's_sign": {"agree": 3, "disagree": 0}, "on_each_pair's_order": {"agree": 3, "disagree": 0}, "mean_difference": -17.3, "mean_absolute_difference_as_percent_of_the_mean_size": 5.7, "mean_absolute_difference_in_changes_between_members_as_percent_of_their_mean_size": 4.4}, "LDA against r²SCAN+rVV10": {"on_each_member's_sign": {"agree": 3, "disagree": 0}, "on_each_pair's_order": {"agree": 3, "disagree": 0}, "mean_difference": 1.67, "mean_absolute_difference_as_percent_of_the_mean_size": 0.6, "mean_absolute_difference_in_changes_between_members_as_percent_of_their_mean_size": 5.6}, "HSE06 against r²SCAN+rVV10": {"on_each_member's_sign": {"agree": 3, "disagree": 0}, "on_each_pair's_order": {"agree": 3, "disagree": 0}, "mean_difference": -2.0, "mean_absolute_difference_as_percent_of_the_mean_size": 0.9, "mean_absolute_difference_in_changes_between_members_as_percent_of_their_mean_size": 6.7}}}]}